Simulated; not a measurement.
{"formula": "CoNiPd2As2", "space_group": "Ibam", "property": "plasma frequency and Fermi velocity", "method": {"name": "r²SCAN", "program": "The DFT code and BoltzTraP2 26.3.1", "known_error": "In our tests on 28 metals, its plasma frequencies missed the measured ones by 13% in the median and were mostly too high, most of all in the magnets Fe and FeSn, at 1.7 and 2.6 times the measured."}, "notes": ["BoltzTraP2 interpolated the bands from 1352 irreducible k-points. The sums over the Fermi surface are at 300 K, without spin–orbit coupling. The plasma frequency is Drude's, unscreened. All electrons are taken to have one mean free path λ, which isn't calculated. Correlations that make electrons heavier are left out.", "The remaining notes are on the crystal's structure and ground state.", "r²SCAN puts the magnetic metals Cr, Fe and Co too low in energy beside many of their compounds, so one that has been made can seem unstable, most of all where that element is among its competing phases."], "structure": {"cell": {"a": 5.247, "b": 12.009, "c": 5.291}, "sites": [["Co", "4a", 0, 0, 0.25], ["Ni", "4b", 0.5, 0, 0.25], ["Pd", "8j", 0.245, 0.3209, 0], ["As", "8j", 0.2408, 0.1171, 0]], "relaxed_in": "r²SCAN", "starting_structure": "a calculated one from the Alexandria database"}, "values": {"plasma_frequency_eV": 3.8, "rms_fermi_velocity_1e5_m_per_s": 4.49, "resistivity_times_mean_free_path_1e-16_ohm_m2": 16.4, "lowest_plasma_frequency_eV": 2.42, "highest_plasma_frequency_eV": 4.33, "resistivity_times_mean_free_path_along_best_axis_1e-16_ohm_m2": 13.1, "resistivity_times_mean_free_path_along_worst_axis_1e-16_ohm_m2": 32.3}, "ground_state": {"method": "r²SCAN", "program": "dft", "energy_above_hull_meV_per_atom": 20, "magnetic_order": "none"}, "notes_on_the_results": {"notes": ["The plasma frequency is 4.33 eV along a, 4.32 along c and 2.42 along b, with a root mean square of 3.80. On their own k-mesh, these sums have 0.38 states per eV and atom at the Fermi level.", "The resistivity times λ is 13.1 × 10⁻¹⁶ Ω m² along a, 13.4 along c and 32.3 along b, with a harmonic mean of 16.4."]}, "run_times": {"this_property": ["r²SCAN single point with band energies, 8 runs (12 atoms, 256 k-points): from 20 s (bands at 210 k-points) to 67 s (bands at 593 k-points) on 16 vCPUs (Intel Xeon), summing to 4.7 min.", "BoltzTraP2, band interpolation and Boltzmann transport, 4 runs (12 atoms, 7 bands): from 3 s (93 irreducible k-points) to 10 s (1,352 irreducible k-points) on 4 vCPUs (AMD EPYC), summing to 20 s.", "Together these used 77 vCPU-minutes."]}}